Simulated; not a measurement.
{"formula": "CaLa2SnO6", "space_group": "R-3", "property": "elastic stiffness", "method": {"name": "r²SCAN, from the stresses under strains of about 1% with the atoms relaxed, at 0 K", "program": "dft", "known_error": "In our tests of r²SCAN on semiconductors and insulators without moments, the bulk modulus was typically 6% from the measured one (167 crystals), and the shear modulus 4%, mostly too high (57)."}, "notes": ["The constants are the independent ones, in Voigt's notation, with x along a and y in the plane of a and b.", "The first three moduli are a polycrystal's, as Hill's means of Reuss's and Voigt's bounds, and they give the sound speeds and the Debye temperature. The hydrostatic bulk modulus is a single crystal's, in the limit of zero pressure. The minimum conductivity is Cahill's estimate of what vibrations alone would carry in the same solid fully disordered, at high temperature, and isn't the crystal's.", "An elastically stable crystal can still have unstable vibrations.", "The values leave out spin–orbit coupling.", "The remaining notes are on the crystal's structure and ground state.", "The gap in r²SCAN is typically 20 to 30% too narrow, by our tests."], "values": {"bulk_modulus_GPa": 111, "shear_modulus_GPa": 55.8, "young_modulus_GPa": 143, "poisson_ratio": 0.28, "elastically_stable": true, "elastic_constants_GPa": {"C11": 223, "C12": 97.9, "C13": 51.4, "C33": 173, "C44": 47.7, "C14": -4.3, "C15": -17.0}, "density_g_per_cm3": 6.11, "hydrostatic_bulk_modulus_GPa": 109, "bulk_modulus_bounds_GPa": [109, 113], "shear_modulus_bounds_GPa": [52.1, 59.5], "universal_anisotropy_index": 0.75, "bulk_over_shear_modulus": 1.99, "young_moduli_along_x_y_z_GPa": [162, 162, 156], "linear_compressibilities_along_x_y_z_per_TPa": [2.42, 2.42, 4.35], "longitudinal_sound_speed_km_per_s": 5.51, "transverse_sound_speed_km_per_s": 3.02, "mean_sound_speed_km_per_s": 3.37, "debye_temperature_K": 412, "minimum_lattice_thermal_conductivity_W_per_m_K": 1.1}, "structure": {"cell": {"a": 5.954, "c": 14.149}, "sites": [["Ca", "3a", 0, 0, 0], ["La", "6c", 0, 0, 0.2634], ["Sn", "3b", 0, 0, 0.5], ["O", "18f", 0.0324, 0.4108, 0.2522]], "relaxed_in": "r²SCAN", "starting_structure": "a calculated one from the Materials Project"}, "ground_state": {"method": "r²SCAN", "program": "dft", "energy_above_hull_meV_per_atom": 32, "magnetic_order": "none"}, "notes_on_the_results": {"notes": ["The remaining notes are on the crystal's structure and ground state.", "The crystal lies 32 meV per atom above another structure of this formula, one from our own calculations in space group P2_1/c."]}, "run_times": {"this_property": ["r²SCAN relaxation in a fixed cell for the elastic constants, 4 runs (10 atoms, 5×5×5 k-mesh): from 12 s to 14 s (both of those: 5 steps) on 16 vCPUs (AMD EPYC), summing to 52 s.", "r²SCAN relaxation in a fixed cell for the elastic constants (10 atoms, 5×5×5 k-mesh, 1 step): 8 s on 4 vCPUs (AMD EPYC).", "Together these used 14 vCPU-minutes."]}}